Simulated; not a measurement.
{"formula": "CuGaS2", "space_group": "I-42d", "property": "relaxed structure and ground state", "method": {"name": "rev-vdW-DF2", "program": "VASP 6.6.1", "in_general": "The crystal is relaxed with density functional theory in VASP, a plane-wave PAW code, using rev-vdW-DF2, a nonlocal van der Waals functional, with spin. DFT starts from a learned potential's guess (PET-MAD or PET-OMat) where that lies near the starting structure, and from the starting structure too where the guess goes far. A few collinear magnetic orders are tried wherever a moment survives, and the relaxation keeps the starting symmetry unless such an order lowers it. All this is at 0 K, for perfectly ordered crystals, without zero-point energy, spin–orbit coupling or a Hubbard U. VASP gives the energies, forces and stresses, and our own optimiser moves the atoms and the cell, with the stress corrected for the finite cutoff."}, "structure": {"cell": {"a": 5.345, "c": 10.581}, "sites": [["Cu", "4a", 0, 0, 0], ["Ga", "4b", 0, 0, 0.5], ["S", "8d", 0.2476, 0.25, 0.125]], "relaxed_in": "rev-vdW-DF2", "starting_structure": "a measured one from the Crystallography Open Database", "before_relaxation": {"space_group": "I-42d", "cell": {"a": 5.347, "c": 10.474}, "sites": [["Cu", "4a", 0, 0, 0], ["Ga", "4b", 0, 0, 0.5], ["S", "8d", 0.2538, 0.25, 0.125]]}}, "values": {"volume_Å3_per_atom": 18.89, "density_g_per_cm3": 4.34, "formation_energy_eV_per_atom": -0.621, "band_gap_eV": 0.69, "least_direct_gap_eV": 0.69, "magnetic_order": "none"}, "measured": ["Measured at an unlisted temperature: a = 5.347 Å and c = 10.474 Å (Abrahams and Bernstein, The Journal of Chemical Physics, 1973; COD 9009886). The relaxed volume is 0.9% larger. In the measured cell, the relaxed fractional coordinates put every atom within 0.04 Å of its measured place."], "notes_on_the_results": {"notes": ["Relaxed CuGaS₂: space group I-42d, 8 atoms in the primitive cell, 18.89 Å³ per atom, 4.34 g/cm³", "Neighbours: Cu has 4 S at 2.30 Å [CuS₄ tetrahedron]. Ga has 4 S at 2.31 Å [GaS₄ tetrahedron]. S has 2 Cu at 2.30 Å and 2 Ga at 2.31 Å. The shortest Cu–Cu distance is 3.76 Å, Cu–Ga 3.76 Å and Ga–Ga 3.76 Å.", "Formation energy: −0.621 eV per atom, from fcc Cu (space group Fm-3m), α-Ga (space group Cmce) and orthorhombic S₈ (space group Fddd).", "Magnetism: no moments survive from a start with parallel spins.", "Band gap (rev-vdW-DF2): 0.69 eV, direct, at Γ."]}, "run_times": {"this_calculation": ["VASP, rev-vdW-DF2 single point, 3 runs (8 atoms): from 25 s (32 k-points, spin-polarised, light settings) to 40 s (147 k-points) on 16 vCPUs (AMD EPYC), summing to 1.8 min.", "The learned potential PET-OMat, finite-difference Hessian to precondition DFT's relaxation (8 atoms): 9 s on 4 vCPUs (AMD EPYC).", "VASP, rev-vdW-DF2 relaxation (8 atoms, 75 k-points, 3 steps): 83 s on 16 vCPUs (AMD EPYC).", "VASP, rev-vdW-DF2 single point with band energies (8 atoms, 147 k-points, bands at 93 k-points): 95 s on 16 vCPUs (AMD EPYC).", "Together these used 76 vCPU-minutes."]}}